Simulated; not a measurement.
{"formula": "LiCuO", "space_group": "I4/mmm", "property": "point defect", "of": {"defect": "Cl on O's site"}, "method": {"name": "DD-RSH-CAM supercell at one k-point, with the atoms held where r²SCAN left them after a search in PBEsol, and corrected for its size", "program": "VASP 6.6.1, with our DFT code for the band gap and the permittivities, and pydefect 0.10.1 for the correction", "known_error": "Seventeen donors' levels were 0.19 eV from measured ones on average, but the six deeper than 0.1 eV were 0.4 off and the worst 1.7."}, "notes": ["Charges from +1 to −1 were calculated, in a supercell of 96 atoms whose images lie 11.4 Å apart. There, at one mean-value k-point, away from Γ, VASP relaxed eleven defect structures with PBEsol, and then, with r²SCAN, the best at each charge that the defect held. A relaxation stops, often at its first step in the second functional, once it is predicted to gain under 4 meV more in the first or 8 meV in the second, and that gain is counted. One that runs out of steps may have up to 50 meV left. The size correction (after Kumagai and Oba) uses a static permittivity of 6.4 to 8.6 by axis.", "Only the nearest neighbours are listed, so longer bonds may be left out.", "The remaining notes are on the crystal's structure and ground state.", "r²SCAN puts Cu's and Ag's filled d levels too high, so such a compound's gap is typically 0.8 to 1.5 eV too narrow, and can close."], "structure": {"cell": {"a": 8.394, "c": 3.824}, "sites": [["Li", "8i", 0.3518, 0, 0], ["Cu", "8h", 0.3412, 0.3412, 0], ["O", "8j", 0.1904, 0.5, 0]], "relaxed_in": "r²SCAN", "starting_structure": "a measured one from the Crystallography Open Database"}, "values": {"host_band_gap_eV": 3.09, "stable_charges": [1, 0, -1], "transition_levels": [{"charges": "+1/0", "above_valence_band_eV": 1.43, "below_conduction_band_eV": 1.66}, {"charges": "0/-1", "above_valence_band_eV": 2.54, "below_conduction_band_eV": 0.55}]}, "ground_state": {"method": "r²SCAN", "program": "our DFT code", "energy_above_hull_meV_per_atom": 0, "magnetic_order": "none"}, "notes_on_the_results": {"notes": ["VASP then ran DD-RSH-CAM on three of the defect's structures and on the perfect cell, with the atoms held. Those are the states that were stable in r²SCAN or might become so, and the hybrid hasn't tested any other charge. The valence-band top is the perfect cell's highest level, moved by r²SCAN's step from its k-point to the true top, and the gap of 3.1 eV is DD-RSH-CAM's by our DFT code. DD-RSH-CAM's share of exact exchange falls from 100% at short range to 18% at long range, which is the inverse of the crystal's electronic permittivity, and is half way between at 0.4 Å. In our tests DD-RSH-CAM gives Cu₂O its measured gap, but makes those of CuCl, CuBr and CuI 0.5 to 0.8 eV too wide.", "As the Fermi level rises through the gap, the defect's charge goes from +1 to 0, then −1. (+1/0) lies 1.43 eV above the valence-band top and 1.66 eV below the conduction-band bottom. (0/−1) lies 2.54 eV above the valence-band top and 0.55 eV below the conduction-band bottom.", "Counting from the valence-band top, the study from r²SCAN's energies, in HSE06's gap of 2.3 eV, has (+1/0) at 1.19 eV; (0/−1) at 1.79 eV. That puts (+1/0) 1.11 eV and (0/−1) 0.50 eV below HSE06's conduction-band bottom.", "At a charge of +1, it has 1 Cu at 2.11 Å and 3 Li at 2.30 to 2.50 Å, where O had 2 Cu at 1.84 Å and 4 Li at 1.94 to 2.03 Å (of which 1 Li is now 2.91 Å away and 1 Cu is now 2.96 Å away), and lies 0.7 Å off the site, and one Cu atom has moved 2.8 Å off its site. At a charge of 0, with one unpaired electron and 39% of the atoms' spin on three Cu, it has 1 Cu at 2.12 Å and 3 Li at 2.26 to 2.45 Å, where O had 2 Cu at 1.84 Å and 4 Li at 1.94 to 2.03 Å (of which 1 Li is now 2.85 Å away and 1 Cu is now 3.08 Å away), and lies 0.7 Å off the site, and one Cu atom has moved 2.8 Å off its site. At a charge of −1, it has 1 Cu at 2.14 Å and 3 Li at 2.22 to 2.41 Å, where O had 2 Cu at 1.84 Å and 4 Li at 1.94 to 2.03 Å (of which 1 Li is now 2.70 Å away and 1 Cu is now 3.18 Å away), and lies 0.6 Å off the site, and one Cu atom has moved 2.8 Å off its site."]}, "run_times": {"this_property": ["Our DFT code, r²SCAN DFPT permittivity and Born charges with their ground state (12 atoms, 160 k-points, further k-points of its own for the field's response): 12 s on 16 vCPUs (AMD EPYC).", "Our DFT code, RPA@r²SCAN dielectric matrix at one q-point with its ground state (12 atoms, 3 k-points, 1,209 empty bands, 150 eV screening cutoff): 12 s on 16 vCPUs (Intel Xeon).", "Our DFT code, DD-RSH-CAM single point (12 atoms, 192 k-points): 63 s on 16 vCPUs (Intel Xeon).", "Our DFT code, DD-RSH-CAM's screened stand-in single point with band energies (12 atoms, 192 k-points, bands at 2 k-points): 2.0 min on 16 vCPUs (Intel Xeon).", "Our DFT code, r²SCAN single point (12 atoms, 81 k-points): 9 s on 4 vCPUs (AMD EPYC).", "Our DFT code, HSE06 single point with band energies (12 atoms, 192 k-points, bands at 2 k-points): 51 s on 16 vCPUs (AMD EPYC).", "Our DFT code, r²SCAN single point with band energies (12 atoms, 192 k-points, bands at 4 k-points): 8 s on 4 vCPUs (AMD EPYC).", "Our DFT code, r²SCAN DFPT Γ-point phonons, permittivity and Born charges with their ground state (12 atoms, 160 k-points, further k-points of its own for the field's response): 24 s on 16 vCPUs (AMD EPYC).", "pydefect, finite-size charge corrections, 13 runs: 2 to 4 s each on 4 vCPUs (AMD EPYC), summing to 36 s.", "Its runs, timed or not, include those on the perfect crystal, and the semilocal search for the defect's structures."]}}